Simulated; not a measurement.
{"material": "amorphous SiO₂/largely crystalline HfO₂ with an oxide layer of Sr, at 3.6×10¹⁴ cations/cm²", "family": "thinner and thicker dipole layers between amorphous silica and largely crystalline hafnia", "design": {"dopant": "Sr", "codopant": null, "share": 50, "cations": 4}, "added_cations_1e14_per_cm2": {"Sr": 3.63}, "method": "Learned potentials made this structure. NEP89 quenched the two films, and PET-MAD relaxed them, and then, with every mass set to 25 u, melted the middle of the stack at 5000 K, held it at 3200 K for 4.5 ps, cooled it to 1400 K in 9 ps and then to 100 K, and relaxed it. r²SCAN at 500 eV (PAW, Γ point, dipole correction) then relaxed it for up to 12 steps, towards 0.12 eV/Å. Atoms tagged 0 stayed where the potentials put them, and those tagged 2 moved as one body. The undoped stacks' and crystalline oxides' values were calculated beforehand in the DFT code, with the same PAW files. A threshold shift is the vacuum step of a blank, which is the same stack with a layer of HfO₂, less this stack's. The blank's layer has as many cations as this one. What HSE06 adds to the blank is taken from a blank with eight. No cell was tested for whether bonds still join the silica to the hafnia.", "check_against_measurements": "At this dose the method failed its check. With La, Al and Y, mean shifts from the blank were 0.165 V off, where predicting no shift gives 0.166, though the three came out in the measured order. From the stack with no layer, which wasn't the check's zero, they were 0.05 V off. The measured values were interpolated or scaled from other doses, and the other elements and quantities are unchecked at this one. Measured with Sr alone, in other stacks: the most negative of five caps of unknown dose (Kirsch et al., Applied Physics Letters, 2008), whose shifts were 0.25 to 0.6 V in size (Sivasubramani et al., VLSI Symposium 2007).", "limits": "There is no silicon channel, gate metal or fixed charge, and the layer was put at the interface by hand. The potentials have no explicit long-range electrostatics. PET-MAD's energies favour large dipoles more than r²SCAN's do, so it probably exaggerates differences between layers. The slab's free faces can set its gap. The melt's height is fixed by an assumed volume for each oxide, which the added thickness mostly repeats.", "note": "This is one small glass. Its step scatters from glass to glass by 0.6 to 1.2 V, depending on the layer, so only the mean of many is a prediction. A state's shares are as the DFT code divides it among the atoms, and another division would give other shares.", "zero_of_the_shifts": "The blank only adds HfO₂ to HfO₂, which should shift nothing, yet its vacuum step lies 0.21 ± 0.05 V from that of the stack with no layer, for an unknown cause. So the zero of these shifts is unsure by about that much, and those from the blank were mostly more negative than the measured ones.", "threshold_shift_of_all_cells_V": {"mean": -0.639, "standard_error": 0.076, "cells": 128, "mean_from_the_stack_with_no_layer": -0.425}, "r2SCAN": {"vacuum_step_hafnia_less_silica_eV": -0.75, "slab_gap_eV": 4.294, "highest_filled_state_shares": {"O": 0.93, "Si": 0.0, "Hf": 0.05, "Sr": 0.02}, "lowest_empty_state_shares": {"O": 0.4, "Si": 0.0, "Hf": 0.6, "Sr": 0.0}, "threshold_shift_V": -0.624, "largest_force_left_eV_per_angstrom": 0.075, "dopants": {"Sr": {"effective_coordination_number": 5.37, "oxygen_bond_angstrom": 2.527, "share_of_its_oxygens_on_Si": 0.37, "share_of_its_oxygens_on_Hf": 0.74}}, "Si_O_Si_bridges": 46, "oxygens_on_one_Si": 4, "O_O_bonds": 0}, "structure_from_the_learned_potentials": {"cell_angstrom": [10.5, 10.5, 28.0], "elements": "O O O O Si O Si O O O O O Si O O Si Si Si O Si Si O O O Si O Si O O Si O O O Si O O O O O Si Si O O Si O O O O O Si Si O O O O O O Si Si O Si O O O Si Si O O Si O O Si O Hf Hf O O O O O O O O O O O O Hf O O Hf Hf O O O Hf Hf O O Hf O Hf Hf O Hf Hf Hf Hf O O Hf O Hf O O O O O O O O O O Hf O O O O Hf Hf Hf Hf O O O O Hf O Hf O O Hf O O O Sr O O Sr Sr O Sr", "tags": "01001111001000010100011011110001001000001110110010001011111100011010110121211222221112211222122211121112112111222212111121112122211212222221211111111111", "positions_angstrom": [[7.958, 3.794, 7.752], [6.068, 8.617, 10.211], [5.118, 6.359, 5.452], [9.864, 5.05, 6.202], [2.874, 9.762, 9.618], [0.93, 2.897, 9.98], [3.995, 4.962, 10.511], [6.575, 9.836, 12.461], [9.252, 0.925, 7.904], [0.346, 1.408, 5.771], [4.536, 3.839, 11.59], [6.62, 9.999, 7.766], [1.799, 3.466, 8.715], [5.679, 4.941, 7.541], [5.818, 0.955, 5.593], [0.14, 7.914, 12.443], [1.825, 1.175, 6.448], [5.919, 8.477, 11.836], [1.164, 7.209, 6.659], [4.845, 2.131, 6.144], [5.746, 4.946, 5.908], [6.436, 3.335, 9.782], [6.283, 1.931, 11.991], [1.703, 10.051, 6.454], [0.996, 1.384, 10.613], [4.467, 8.076, 12.457], [6.839, 6.011, 10.986], [7.067, 4.616, 11.868], [5.318, 7.782, 7.782], [0.31, 5.913, 7.233], [3.46, 8.271, 6.107], [3.085, 6.128, 11.144], [8.858, 8.914, 8.933], [5.643, 9.071, 8.715], [2.726, 8.828, 10.893], [2.117, 8.838, 8.532], [7.311, 4.863, 5.444], [4.976, 3.59, 5.392], [1.847, 2.175, 7.736], [2.095, 8.552, 6.934], [9.266, 7.423, 9.542], [2.269, 6.261, 16.725], [7.892, 0.484, 10.399], [9.296, 1.217, 6.274], [9.62, 7.265, 13.458], [3.22, 4.102, 9.357], [4.357, 10.012, 9.033], [9.771, 6.56, 8.259], [7.997, 6.47, 9.977], [6.4, 3.652, 8.225], [5.002, 7.804, 6.182], [8.697, 2.614, 5.698], [10.244, 7.61, 10.84], [8.28, 0.032, 5.725], [10.403, 0.33, 10.06], [8.42, 1.088, 13.115], [5.414, 5.786, 10.199], [9.036, 0.03, 9.274], [7.397, 0.717, 11.951], [1.692, 7.454, 12.779], [6.719, 10.214, 6.129], [3.318, 1.574, 5.87], [5.481, 2.404, 7.654], [0.881, 1.466, 12.214], [0.911, 0.299, 13.392], [8.514, 4.124, 6.256], [2.386, 0.728, 10.063], [6.064, 8.851, 5.504], [6.08, 3.382, 11.348], [6.803, 7.146, 12.158], [1.253, 4.799, 7.966], [3.007, 7.595, 11.859], [6.309, 2.353, 20.784], [8.968, 9.506, 18.503], [7.774, 2.35, 22.177], [2.109, 9.322, 16.833], [10.242, 4.096, 18.95], [1.056, 5.853, 20.788], [1.057, 9.358, 20.784], [1.059, 2.356, 20.794], [9.032, 9.366, 20.586], [3.82, 7.607, 22.543], [7.257, 8.981, 17.686], [9.778, 3.763, 14.436], [7.33, 0.722, 15.703], [6.626, 4.098, 22.606], [3.783, 9.367, 20.588], [1.024, 0.574, 16.964], [2.411, 0.636, 18.591], [3.819, 4.105, 22.554], [5.196, 7.601, 21.078], [7.779, 5.85, 22.176], [7.772, 3.842, 18.39], [1.382, 7.606, 22.596], [9.035, 2.354, 20.595], [5.19, 0.603, 21.076], [6.201, 4.174, 17.174], [7.292, 3.577, 15.578], [6.842, 7.622, 15.144], [10.44, 0.606, 21.079], [5.184, 2.254, 17.005], [6.001, 7.555, 16.849], [3.515, 9.352, 18.452], [6.632, 7.601, 22.602], [3.486, 5.838, 18.348], [6.292, 0.404, 17.352], [7.779, 9.355, 22.173], [3.564, 2.35, 18.352], [10.334, 0.599, 18.869], [4.933, 0.512, 18.97], [2.529, 5.853, 22.173], [6.306, 9.352, 20.788], [2.527, 2.354, 22.182], [9.066, 4.105, 22.55], [4.887, 5.729, 16.785], [1.375, 0.603, 22.605], [9.937, 2.133, 16.74], [4.982, 4.112, 18.92], [2.263, 7.646, 18.842], [7.805, 0.81, 18.597], [9.066, 0.602, 22.551], [9.94, 7.622, 18.916], [2.524, 4.042, 18.26], [9.007, 5.689, 18.435], [6.623, 0.603, 22.602], [4.847, 9.494, 16.771], [3.817, 0.606, 22.55], [1.378, 4.107, 22.608], [10.444, 7.606, 21.074], [9.117, 2.394, 18.54], [0.967, 7.628, 17.298], [10.443, 4.103, 21.082], [7.286, 6.111, 17.534], [9.033, 5.856, 20.59], [9.071, 7.607, 22.544], [3.786, 5.851, 20.59], [2.528, 9.358, 22.172], [3.784, 2.358, 20.596], [5.191, 4.1, 21.081], [10.076, 6.089, 16.828], [6.307, 5.849, 20.791], [8.814, 2.196, 14.913], [4.848, 7.624, 18.806], [10.068, 9.326, 16.841], [2.406, 10.46, 13.757], [8.562, 9.282, 14.61], [0.06, 9.528, 12.739], [0.08, 0.735, 14.756], [1.072, 4.179, 16.138], [8.18, 5.621, 14.33], [2.426, 1.931, 16.433], [4.106, 0.779, 14.919]]}, "structure_after_r2SCAN": {"cell_angstrom": [10.5, 10.5, 28.0], "elements": "O O O O Si O Si O O O O O Si O O Si Si Si O Si Si O O O Si O Si O O Si O O O Si O O O O O Si Si O O Si O O O O O Si Si O O O O O O Si Si O Si O O O Si Si O O Si O O Si O Hf Hf O O O O O O O O O O O O Hf O O Hf Hf O O O Hf Hf O O Hf O Hf Hf O Hf Hf Hf Hf O O Hf O Hf O O O O O O O O O O Hf O O O O Hf Hf Hf Hf O O O O Hf O Hf O O Hf O O O Sr O O Sr Sr O Sr", "tags": "01001111001000010100011011110001001000001110110010001011111100011010110121211222221112211222122211121112112111222212111121112122211212222221211111111111", "positions_angstrom": [[7.958, 3.794, 7.752], [6.057, 8.578, 10.191], [5.118, 6.359, 5.452], [9.864, 5.05, 6.202], [2.88, 9.752, 9.617], [0.933, 2.899, 9.978], [4.022, 4.937, 10.476], [6.516, 9.823, 12.41], [9.252, 0.925, 7.904], [0.346, 1.408, 5.771], [4.552, 3.822, 11.57], [6.62, 9.999, 7.766], [1.799, 3.466, 8.715], [5.679, 4.941, 7.541], [5.818, 0.955, 5.593], [0.183, 7.808, 12.339], [1.825, 1.175, 6.448], [5.918, 8.427, 11.812], [1.164, 7.209, 6.659], [4.845, 2.131, 6.144], [5.746, 4.946, 5.908], [6.446, 3.3, 9.772], [6.29, 1.906, 11.98], [1.703, 10.051, 6.454], [0.989, 1.378, 10.59], [4.486, 7.999, 12.453], [6.866, 5.982, 10.967], [7.098, 4.585, 11.839], [5.318, 7.782, 7.782], [0.31, 5.913, 7.233], [3.46, 8.271, 6.107], [3.107, 6.11, 11.071], [8.858, 8.914, 8.933], [5.643, 9.071, 8.715], [2.773, 8.804, 10.88], [2.117, 8.838, 8.532], [7.311, 4.863, 5.444], [4.976, 3.59, 5.392], [1.847, 2.175, 7.736], [2.095, 8.552, 6.934], [9.262, 7.414, 9.52], [2.298, 5.948, 16.446], [7.814, 0.458, 10.306], [9.296, 1.217, 6.274], [9.659, 7.142, 13.334], [3.239, 4.074, 9.329], [4.357, 10.012, 9.033], [9.771, 6.56, 8.259], [8.003, 6.457, 9.949], [6.4, 3.652, 8.225], [5.002, 7.804, 6.182], [8.697, 2.614, 5.698], [10.311, 7.527, 10.747], [8.28, 0.032, 5.725], [10.365, 0.352, 10.059], [8.496, 0.955, 12.936], [5.445, 5.751, 10.172], [9.018, 0.026, 9.257], [7.368, 0.667, 11.866], [1.72, 7.365, 12.728], [6.719, 10.214, 6.129], [3.318, 1.574, 5.87], [5.481, 2.404, 7.654], [0.921, 1.414, 12.189], [0.976, 0.14, 13.246], [8.514, 4.124, 6.256], [2.366, 0.713, 10.028], [6.064, 8.851, 5.504], [6.098, 3.361, 11.337], [6.839, 7.132, 12.111], [1.253, 4.799, 7.966], [3.034, 7.555, 11.828], [6.336, 2.041, 20.502], [9.005, 9.197, 18.232], [7.8, 2.039, 21.894], [2.134, 9.012, 16.569], [10.261, 3.799, 18.671], [1.083, 5.541, 20.505], [1.083, 9.046, 20.502], [1.086, 2.044, 20.511], [9.058, 9.054, 20.304], [3.847, 7.295, 22.261], [7.285, 8.676, 17.44], [9.86, 3.532, 14.218], [7.358, 0.493, 15.478], [6.653, 3.787, 22.324], [3.81, 9.056, 20.305], [1.058, 0.272, 16.715], [2.442, 0.322, 18.337], [3.845, 3.793, 22.271], [5.223, 7.29, 20.795], [7.805, 5.538, 21.893], [7.796, 3.542, 18.095], [1.408, 7.294, 22.314], [9.061, 2.042, 20.312], [5.217, 0.292, 20.794], [6.215, 3.887, 16.902], [7.324, 3.326, 15.292], [6.87, 7.437, 14.9], [10.467, 0.294, 20.796], [5.233, 1.955, 16.734], [6.019, 7.267, 16.583], [3.539, 9.044, 18.178], [6.658, 7.289, 22.32], [3.516, 5.53, 18.074], [6.329, 0.096, 17.113], [7.805, 9.043, 21.89], [3.604, 2.033, 18.075], [10.364, 0.293, 18.586], [4.958, 0.214, 18.691], [2.555, 5.541, 21.89], [6.332, 9.041, 20.505], [2.554, 2.043, 21.899], [9.093, 3.793, 22.268], [4.911, 5.436, 16.5], [1.401, 0.291, 22.323], [9.993, 1.894, 16.509], [5.021, 3.814, 18.635], [2.29, 7.326, 18.562], [7.844, 0.498, 18.336], [9.092, 0.291, 22.269], [9.977, 7.304, 18.624], [2.568, 3.734, 18.006], [9.039, 5.379, 18.154], [6.65, 0.292, 22.32], [4.873, 9.196, 16.506], [3.843, 0.294, 22.267], [1.404, 3.795, 22.326], [10.47, 7.294, 20.792], [9.13, 2.096, 18.282], [1.002, 7.316, 17.016], [10.469, 3.791, 20.8], [7.336, 5.799, 17.186], [9.06, 5.544, 20.308], [9.097, 7.295, 22.261], [3.812, 5.539, 20.308], [2.554, 9.046, 21.889], [3.81, 2.046, 20.313], [5.217, 3.788, 20.799], [10.088, 5.777, 16.527], [6.334, 5.537, 20.509], [8.85, 2.011, 14.721], [4.879, 7.316, 18.527], [10.092, 9.027, 16.566], [2.479, 10.255, 13.516], [8.588, 9.101, 14.431], [0.092, 9.423, 12.554], [0.157, 0.487, 14.62], [1.163, 3.845, 15.885], [8.369, 5.451, 14.357], [2.498, 1.614, 16.189], [4.236, 0.502, 14.653]]}, "run_times": ["melt and quench of 2 cells with the learned potential PET-MAD, 64 runs (152 atoms): 2,214 to 6,472 s each on 4 vCPUs (AMD EPYC, Intel Xeon).", "r²SCAN relaxation, 128 runs (152 atoms): 79 to 532 s each on 16 vCPUs (AMD EPYC, Intel Xeon).", "HSE06 single point, 4 runs (152 atoms): 392 to 471 s each on 16 vCPUs (AMD EPYC)."]}